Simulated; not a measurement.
{"series": "A molecule breaks one of a surface atom's bonds (the proton's relay: H₂O; the surface: Si₀.₅Ge₀.₅(100), with OH on each dimer's Si and H on its Ge, on alternate sides of the row; the site: 2; the bond: to *GeH (a dimer bond); the atom's end groups: (OH); the atom's bonds to the solid: 3)", "what_changes": "the etchant", "about": "These values are gathered from the members' own records, and the series may have further members that aren't given here. A pair of members is compared in the methods that have both. The methods disagree on it if two put it in opposite orders, each by more than any stated margin, and it's otherwise too close to tell if one is within that margin. Signs are counted likewise. A percentage is null where the mean size is within the margin. Agreement between methods doesn't show that they're right.", "quantities": [{"quantity": "the adsorption energy, in eV"}, {"quantity": "the reaction energy, in eV", "methods_and_checks": [{"for": ["HF"], "about": "Plane-wave PAW DFT on slabs in VASP 6.6.1, with no zero-point terms. A learned potential proposed the structures, r²SCAN+rVV10 converged them, and any other method is a single point on those. Where 17 saddles from the same search were set against experiments, mostly for small molecules on silicon and metals, r²SCAN+rVV10's energy from the gas was off by 0.38 eV on average (70% of their mean size), and too low in 16. Against seven measured activation energies of eliminations from silanes, halodisilanes and germanes in the gas, r²SCAN+rVV10 with zero-point terms was off by 0.18 eV on average (8%), and missed our mark on the changes between like reactions (0.28 eV off, or about 100% of their mean size). On those molecules ωB97M-V (7%) and CCSD(T) (5%) met our marks. The highest step of one atom's removal didn't predict the measured activation energies of eight whole etches of Si and SiO₂, and missed our mark. Three of those, all by halogens or their atoms, had a stage for which no path to a stable product was found, and the other five were off by 0.8 eV on average (about 80%). These checks, and any counts of repeated searches, are from calculations in our DFT code, another code. The quickest 26 of 28 steps that were searched afresh in both codes had the same sort of outcome, though in one a search found only a part of the path. Their r²SCAN+rVV10 barriers and other energies differed by a mean 0.018 eV (under 2%), and by at most 0.05 eV but for two reaction energies (0.13 and 0.28 eV), whose searches probably found different products. The other 2 weren't compared. RPBE has no dispersion term, so can put a state that dispersion binds, as it does a large adsorbed molecule, far too high. The methods' agreement is therefore also counted without it."}, {"for": ["H₂O"], "about": "Plane-wave PAW DFT on slabs in VASP 6.6.1, with no zero-point terms. A learned potential proposed the structures, r²SCAN+rVV10 converged them, and any other method is a single point on those. Where 17 saddles from the same search were set against experiments, mostly for small molecules on silicon and metals, r²SCAN+rVV10's energy from the gas was off by 0.38 eV on average (70% of their mean size), and too low in 16. Against seven measured activation energies of eliminations from silanes, halodisilanes and germanes in the gas, r²SCAN+rVV10 with zero-point terms was off by 0.18 eV on average (8%), and missed our mark on the changes between like reactions (0.28 eV off, or about 100% of their mean size). On those molecules ωB97M-V (7%) and CCSD(T) (5%) met our marks. The highest step of one atom's removal didn't predict the measured activation energies of eight whole etches of Si and SiO₂, and missed our mark. Three of those, all by halogens or their atoms, had a stage for which no path to a stable product was found, and the other five were off by 0.8 eV on average (about 80%). These checks, and any counts of repeated searches, are from calculations in our DFT code, another code. The quickest 26 of 28 steps that were searched afresh in both codes had the same sort of outcome, though in one a search found only a part of the path. Their r²SCAN+rVV10 barriers and other energies differed by a mean 0.018 eV (under 2%), and by at most 0.05 eV but for two reaction energies (0.13 and 0.28 eV), whose searches probably found different products. The other 2 weren't compared. RPBE has no dispersion term, so can put a state that dispersion binds, as it does a large adsorbed molecule, far too high. The methods' agreement is therefore also counted without it. A value “on a cluster” is a hybrid's on the slab, corrected to the named method on a cluster that is cut from it, and so isn't independent of that hybrid's."}], "agreement": {"margin": 0.03, "all methods but RPBE and ωB97M-V on a cluster": {"on_each_pair's_order": {"agree": 1, "disagree": 0}}, "all methods": {"on_each_pair's_order": {"agree": 1, "disagree": 0}}, "HSE06-D3(BJ) against r²SCAN+rVV10": {"on_each_pair's_order": {"agree": 1, "disagree": 0}, "mean_difference": 0.175, "mean_absolute_difference_as_percent_of_the_mean_size": 13.2}, "rev-vdW-DF2 against r²SCAN+rVV10": {"on_each_pair's_order": {"agree": 1, "disagree": 0}, "mean_difference": 0.16, "mean_absolute_difference_as_percent_of_the_mean_size": 12.1}, "RPBE against r²SCAN+rVV10": {"on_each_pair's_order": {"agree": 1, "disagree": 0}, "mean_difference": 0.665, "mean_absolute_difference_as_percent_of_the_mean_size": 50.2}}}]}